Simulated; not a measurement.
{"formula": "SrPd6Ga4", "space_group": "P-6m2", "property": "Bader charges", "method": {"name": "r²SCAN, with Bader's analysis of the density", "program": "our DFT code", "known_error": "In our tests on over 100 crystals, our DFT code's and VASP's mean charges of an element differed by 0.01 e in the median, and by about 0.3 e at most, in perchlorates, where our DFT code's match a calculation with all the electrons."}, "notes": ["Sites are numbered by element in the order of the structure's list, and are given only where an element's atoms differ by 0.05 e or more.", "A Bader charge is not an oxidation state: in a salt it's usually smaller, and in an alloy it also counts how the atoms share the space.", "Our own script averages the atoms' charges, and gives any maximum of the density on a bond between two like atoms of a non-metal or metalloid to those atoms.", "Electrons between the atoms, as in an electride, count as an atom's unless the density has a maximum there."], "structure": {"cell": {"a": 7.307, "c": 3.971}, "sites": [["Sr", "1a", 0, 0, 0], ["Pd", "3j", 0.5328, 0.4672, 0], ["Pd", "3k", 0.2016, 0.7984, 0.5], ["Ga", "1c", "1/3", "2/3", 0], ["Ga", "3k", 0.7973, 0.2027, 0.5]], "relaxed_in": "r²SCAN", "starting_structure": "a calculated one from the Alexandria database"}, "values": {"mean_charges_e": {"Sr": 1.41, "Pd": -0.5, "Ga": 0.4}, "charges_of_unlike_sites_e": {"Ga1": 0.61, "Ga2": 0.33}, "mean_basin_volumes_Å3": {"Sr": 17.6, "Pd": 18.6, "Ga": 13.6}}, "ground_state": {"method": "r²SCAN", "program": "our DFT code", "energy_above_hull_meV_per_atom": 0, "magnetic_order": "none"}, "run_times": {"this_property": ["Our DFT code, r²SCAN single point with Bader charges (11 atoms, 637 k-points): 46 s on 4 vCPUs (AMD EPYC)."]}}